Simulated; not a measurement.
{"film": "amorphous SiOCN with 11% H", "guest": "Sn", "method": "Plane-wave PAW DFT in our DFT code, at Γ, in fixed periodic cells with one added atom of the guest. Many starts were proposed by a learned potential, and r²SCAN found every structure here, with a cutoff of 330 eV, coarse grids and a held total spin. Energies are single points at those structures, with a free spin and the program's search for lower electronic states, in r²SCAN, r²SCAN+rVV10 and PBEsol at 570 eV, and in HSE06 and DD-PBE0 at 510 eV. (The cutoffs are smooth, and the program's warnings quote their upper ends, 10% higher.) Another method may prefer another site, spin or path than r²SCAN's. DD-PBE0 is PBE0 with 1/ε∞ of exact exchange, here 0.36. A full shell with a wide gap was tested for a magnetic state only in r²SCAN. There is no spin–orbit coupling, and no thermal or zero-point term. A cell's highest filled and lowest empty Kohn–Sham levels are given where they lie at the guest, shifted for its images, which can put them outside the gap.", "cells": "The film is modelled by 5 periodic cells, with no surface, which were chosen from 12 for a low energy and a wide gap. Each was built from chosen groups, with no dangling bond, by Wooten, Winer and Weaire's bond switching on our own rough springs, at a chosen 2.25 g/cm³, so its chemistry is assumed, and a deposited film has more defects. The learned potential PET-MAD-S 1.6 then relaxed each, with or without a brief anneal, and kept whichever of 40 or more local disturbances lowered it, and r²SCAN+rVV10 relaxed it to zero stress. This record uses 3 of them.", "check_against_measurements": "We found no measured energy of solution or charge level to check these against. Ten ions' bonds in silica, two silicate glasses and As₂Se₃ were a mean of 3.7% from those in X-ray absorption, and mostly too long, which missed our mark of 3%. The measured ions have compensating charges nearby, which these lack, and six are in a glass of another composition.", "known_errors": "Cells scatter by a median 0.14 eV, and in 10 trials another seed's first search moved the stablest energy by a mean of 0.15 eV (each about 6% of a typical one), and at worst by 0.65 eV. In cells four times as large, 9 energies at charge +1 moved by a mean of 0.02 eV (about 1%), 16 at +2 by 0.10 eV (2%), and 10 at higher charges by 0.25 eV (5%), and at worst by 0.53 eV. About a tenth of charged sites have a potential that is centred away from the guest, and can be further off. VASP's r²SCAN, at the same structures, differed from 21 energies of solution by a mean of 0.04 eV (1.5%). A search twice as hard found a site over 0.1 eV lower for 16 of 81 charges, and ended that much higher for 3. Real films have rarer and deeper sites, and other defects, than a few small cells do, and their density may differ.", "film_alone": {"atoms_in_a_cell": {"Si": 40, "O": 40, "N": 18, "C": 10, "H": 14}, "density_g_per_cm3": 2.35, "r²SCAN_permittivity_at_Γ_as_a_median_of_three_cells": {"static": 4.79, "optical": 2.75}, "gap_at_Γ_eV": {"r²SCAN": 4.75, "r²SCAN+rVV10": 4.66, "PBEsol": 4.15, "HSE06": 5.63, "DD-PBE0": 7.36}}, "definitions": "An energy of solution is that of moving one atom from its own crystal (white (β) Sn, relaxed in each semilocal method on a dense mesh), or from the vacuum, to the lowest site found in a cell. Any electrons go to or from the middle of that method's gap. A real contact sets another Fermi level, and each eV higher adds the charge × 1 eV, so a negative energy needn't mean that the metal dissolves. A charge is the whole cell's, and needn't be the guest's oxidation state. Its images are corrected by Kumagai and Oba's scheme. Charges from 0 to +3 were tried. A learned potential relaxed over 100 starts in a cell, in its voids and its bonds, and at each charge r²SCAN relaxed the lowest few and some others. In cell 1 r²SCAN also started from low sites found there for Tl. In cell 3 r²SCAN also started from low sites found there for Al. The guest replaces no atom, so a slow reaction with the film could end lower. A charge has values only if r²SCAN leaves no loose electron, hole or spin in the film in at least half of the cells, though the film's own bonds may take up or give a pair of electrons. A level under 0 or over the gap lies in a band. Two of the film's atoms count as bonded up to 0.33 Å over their covalent radii's sum, unless both are Si, Ge, B or P and they share two or more N, O or C neighbours. A bond is listed as broken or made only if their distance also changes by over 0.5 Å, and a metal's contacts with metals, Si or Ge aren't listed.", "stablest_charge_at_mid-gap": {"r²SCAN": "0", "r²SCAN+rVV10": "0", "PBEsol": "0", "HSE06": "0", "DD-PBE0": "0"}, "its_mean_energy_of_solution_eV": {"from_its_crystal": {"r²SCAN": 1.24, "r²SCAN+rVV10": 1.12, "PBEsol": 1.46}, "from_the_free_atom": {"r²SCAN": -1.89, "r²SCAN+rVV10": -2.27, "PBEsol": -2.1, "HSE06": -1.61, "DD-PBE0": -1.62}}, "references'_moments_μB": {"the_free_atom": 2.0}, "mean_charge_levels_over_the_valence_edge_eV": {"r²SCAN": {"+2/0": 1.32}, "r²SCAN+rVV10": {"+2/+1": 1.34, "+1/0": 1.35}, "PBEsol": {"+2/0": 1.27}, "HSE06": {"+2/0": 1.98}, "DD-PBE0": {"+2/+1": 2.85, "+1/0": 2.96}}, "methods_agree_on": {"the_stablest_charge": true, "the_sign_from_its_crystal": true, "the_sign_from_the_free_atom": true}, "by_charge": {"0": {"mean_from_its_crystal_eV": {"r²SCAN": 1.24, "r²SCAN+rVV10": 1.12, "PBEsol": 1.46}, "mean_from_the_free_atom_eV": {"r²SCAN": -1.89, "r²SCAN+rVV10": -2.27, "PBEsol": -2.1, "HSE06": -1.61, "DD-PBE0": -1.62}, "r²SCAN_lowest_sites": {"cell 1": {"from_its_crystal_eV": 1.53, "film's_bonds_changed": {"broken": {"N–H": 1}}, "neighbours_Å": "H 1.77, N 2.12", "guest's_Bader_charge_e": 1.06, "cell's_moment_μB": 0, "highest_filled_level": {"over_the_film's_valence_edge_eV": 0.74, "share_on_the_guest": 0.49}, "lowest_empty_level": {"over_the_film's_valence_edge_eV": 4.0, "share_on_the_guest": 0.54}, "atoms_within_3.6_Å_of_the_guest_xyz": "H 1.26 0.72 1.02; N -1.35 1.59 0.41; O 1.68 1.00 -2.15; H -2.71 -0.49 -1.71; Si -2.87 1.66 -0.42; H 1.33 -0.63 3.08; Si -1.18 2.89 1.52; H -0.03 0.39 3.55"}, "cell 2": {"from_its_crystal_eV": 1.65, "film's_bonds_changed": {"broken": {"N–H": 1}}, "neighbours_Å": "H 1.82, N 2.19, N 2.54", "guest's_Bader_charge_e": 1.12, "cell's_moment_μB": 0, "highest_filled_level": {"over_the_film's_valence_edge_eV": 0.4, "share_on_the_guest": 0.42}, "lowest_empty_level": {"over_the_film's_valence_edge_eV": 4.31, "share_on_the_guest": 0.49}, "atoms_within_3.6_Å_of_the_guest_xyz": "H 1.73 -0.52 -0.23; N -0.54 -2.11 -0.17; N 1.19 0.48 2.20; H 2.16 0.44 -1.39; H 2.02 0.97 1.85; O 0.60 -2.15 2.13; Si -1.47 -2.36 -1.55; Si 0.16 -3.18 0.96; N -0.74 -1.48 -2.92; N 2.42 1.14 -2.09; Si 1.57 -1.13 2.84; O -1.26 0.73 3.12; H 2.45 -1.62 -1.82; Si 0.17 1.48 3.20"}, "cell 3": {"from_its_crystal_eV": 0.53, "film's_bonds_changed": {"broken": {"Si–C": 1}}, "neighbours_Å": "C 2.19, Si 2.73", "guest's_Bader_charge_e": 0.79, "cell's_moment_μB": 0, "highest_filled_level": {"over_the_film's_valence_edge_eV": 1.25, "share_on_the_guest": 0.45}, "lowest_empty_level": {"over_the_film's_valence_edge_eV": 3.58, "share_on_the_guest": 0.57}, "atoms_within_3.6_Å_of_the_guest_xyz": "C -0.40 0.38 -2.12; Si -0.55 2.47 1.03; H -0.90 1.33 -2.21; H -1.01 -0.42 -2.53; O -2.62 -1.10 1.10; O 2.43 0.47 -1.91; H 0.05 -2.53 1.92; Si 1.19 0.46 -3.01; O -0.37 2.01 2.64; O 1.17 -0.09 3.31"}}}, "+1": {"mean_from_its_crystal_eV": {"r²SCAN": 2.3, "r²SCAN+rVV10": 2.1, "PBEsol": 2.43}, "mean_from_the_free_atom_eV": {"r²SCAN": -0.83, "r²SCAN+rVV10": -1.28, "PBEsol": -1.14, "HSE06": -0.75, "DD-PBE0": -0.9}, "r²SCAN_lowest_sites": {"cell 1": {"from_its_crystal_eV": 2.68, "charge_correction_in_that_eV": 0.32, "film's_bonds_changed": "none", "neighbours_Å": "O 2.54, O 2.64", "guest's_Bader_charge_e": 0.84, "cell's_moment_μB": 1.0, "guest's_Hirshfeld_moment_μB": 0.73, "highest_filled_level": {"over_the_film's_valence_edge_eV": 1.73, "share_on_the_guest": 0.68}, "lowest_empty_level": {"over_the_film's_valence_edge_eV": 3.03, "share_on_the_guest": 0.57}, "atoms_within_3.6_Å_of_the_guest_xyz": "O -0.43 1.74 1.80; O 1.92 0.73 1.66; O 1.32 -1.64 -1.69; N -1.33 -1.44 -1.96; Si 0.21 -1.36 -2.85; Si 1.06 1.88 2.43; O -2.25 2.42 0.27; N 3.49 0.13 -0.38; N -0.94 -3.39 0.36; O 0.58 -2.55 2.39; H -1.60 -3.01 1.04; N 0.42 0.19 -3.55"}, "cell 2": {"from_its_crystal_eV": 2.44, "charge_correction_in_that_eV": 0.33, "film's_bonds_changed": "none", "neighbours_Å": "O 2.41, O 2.47", "guest's_Bader_charge_e": 0.87, "cell's_moment_μB": 1.0, "guest's_Hirshfeld_moment_μB": 0.74, "highest_filled_level": {"over_the_film's_valence_edge_eV": 1.14, "share_on_the_guest": 0.67}, "lowest_empty_level": {"over_the_film's_valence_edge_eV": 2.78, "share_on_the_guest": 0.61}, "atoms_within_3.6_Å_of_the_guest_xyz": "O -0.08 2.29 -0.73; O 2.18 -1.14 -0.17; O 2.75 1.32 -0.36; O -2.51 1.69 -0.74; Si -1.49 2.50 -1.69; H 1.59 2.08 2.16; Si 0.23 3.40 0.53; Si 3.39 -0.15 -0.69; O -3.44 -0.11 0.92; N -1.31 -2.92 -1.63"}, "cell 3": {"from_its_crystal_eV": 1.77, "charge_correction_in_that_eV": 0.32, "film's_bonds_changed": {"broken": {"Si–C": 1}}, "neighbours_Å": "C 2.13, O 2.35, Si 2.69", "guest's_Bader_charge_e": 1.01, "cell's_moment_μB": 1.0, "guest's_Hirshfeld_moment_μB": 0.51, "highest_filled_level": {"over_the_film's_valence_edge_eV": -0.18, "share_on_the_guest": 0.43}, "lowest_empty_level": {"over_the_film's_valence_edge_eV": 1.22, "share_on_the_guest": 0.46}, "atoms_within_3.6_Å_of_the_guest_xyz": "C 1.18 1.06 1.42; O -1.48 1.80 -0.34; H 1.89 1.60 0.78; H 1.75 0.31 1.98; Si 2.03 -0.14 -1.75; Si -2.79 1.08 -1.09; O -3.22 0.02 0.05; O 3.25 -0.23 -0.68; Si 0.31 2.22 2.52; O -1.83 -1.78 2.41; O 1.80 -1.41 -2.68; O -1.22 2.57 2.11"}}}, "+2": {"mean_from_its_crystal_eV": {"r²SCAN": 3.34, "r²SCAN+rVV10": 3.1, "PBEsol": 3.07}, "mean_from_the_free_atom_eV": {"r²SCAN": 0.22, "r²SCAN+rVV10": -0.29, "PBEsol": -0.5, "HSE06": 0.06, "DD-PBE0": -0.06}, "r²SCAN_lowest_sites": {"cell 1": {"from_its_crystal_eV": 3.48, "charge_correction_in_that_eV": 1.28, "film's_bonds_changed": "none", "neighbours_Å": "O 2.37, O 2.51, N 2.57, O 2.63", "guest's_Bader_charge_e": 1.51, "cell's_moment_μB": 0, "lowest_empty_level": {"over_the_film's_valence_edge_eV": 1.95, "share_on_the_guest": 0.57}, "atoms_within_3.6_Å_of_the_guest_xyz": "O -0.21 -0.25 2.35; O 1.52 -1.62 1.18; N 0.07 -2.44 -0.79; O -2.53 -0.62 -0.41; O 0.56 2.56 0.67; H -0.71 -2.72 -0.18; N -0.32 -0.61 -3.10; Si 1.64 -2.79 -0.02; Si 1.02 -1.40 2.75; O 2.94 1.53 0.52; Si -0.40 -2.30 -2.49"}, "cell 2": {"from_its_crystal_eV": 3.33, "charge_correction_in_that_eV": 1.3, "film's_bonds_changed": "none", "neighbours_Å": "O 2.34, O 2.41, O 2.50, O 2.58, O 2.65", "guest's_Bader_charge_e": 1.58, "cell's_moment_μB": 0, "lowest_empty_level": {"over_the_film's_valence_edge_eV": 1.76, "share_on_the_guest": 0.59}, "atoms_within_3.6_Å_of_the_guest_xyz": "O 0.24 -2.28 -0.46; O 2.39 -0.18 -0.22; O 1.30 -1.14 1.82; O 0.33 -0.72 -2.46; O -2.12 -0.80 -1.36; O -0.99 2.32 1.29; O 1.94 1.32 1.68; Si 2.57 -0.16 1.45; O -2.33 1.71 -1.03; Si 0.12 -2.31 -2.12; Si -2.39 2.51 0.39; Si -2.80 0.54 -2.06; Si -0.58 -3.49 0.42"}, "cell 3": {"from_its_crystal_eV": 3.22, "charge_correction_in_that_eV": 1.26, "film's_bonds_changed": "none", "neighbours_Å": "O 2.24, N 2.34, N 2.66", "guest's_Bader_charge_e": 1.43, "cell's_moment_μB": 0, "lowest_empty_level": {"over_the_film's_valence_edge_eV": 2.08, "share_on_the_guest": 0.52}, "atoms_within_3.6_Å_of_the_guest_xyz": "O -1.29 1.81 -0.27; N -2.05 -0.95 -0.59; N 0.56 -1.72 1.95; H -2.21 -1.61 0.20; O -0.68 0.31 2.64; O -0.40 0.95 -2.55; H 2.72 -0.43 -0.60; H 1.50 -1.99 1.66; Si -1.44 2.06 -1.96; Si 0.34 -0.75 3.35; Si -1.89 -2.15 -2.03; O 0.83 -1.17 -3.26"}}}}, "charges_with_no_value": {"+3": "In r²SCAN a hole lies in the film, or in a new bond between its anions, in most or all of the cells."}, "doubts": ["Some of these results are doubtful; see the notes after them."], "notes_on_the_results": {"doubts": ["No lower charge than the stablest was tried."]}, "run_times": ["the guest's starting places, by geometry alone, 3 runs: 27 to 29 s each on 4 vCPUs (Intel Xeon).", "relaxations with a learned potential, and not DFT, 24 runs (123 atoms): 4 to 36 s each on one shared H100.", "relaxations at each charge, in r²SCAN at the searches' cutoff, in our DFT code, 3 runs (123 atoms): 1,170 to 1,484 s each on 8 vCPUs (AMD EPYC).", "relaxations at each charge, in r²SCAN at the searches' cutoff, in our DFT code, 6 runs (123 atoms): 50 to 302 s each on 4 vCPUs (AMD EPYC 9755).", "single points in r²SCAN, then r²SCAN+rVV10, then PBEsol, with the search for lower states, in our DFT code, 12 runs (122 to 123 atoms): 45 to 256 s each on 8 vCPUs (AMD EPYC, AMD EPYC 9755, Intel Xeon).", "single points in HSE06, then DD-PBE0, with the search for lower states, in our DFT code, 3 runs (122 atoms): 16 to 19 s each on one H200.", "relaxations of the film with the guest taken out, in r²SCAN at the searches' cutoff, in our DFT code, 3 runs (122 atoms): 277 to 1,036 s each on 4 vCPUs (AMD EPYC 9755, Intel Xeon).", "single points in HSE06, then DD-PBE0, with the search for lower states, in our DFT code, 9 runs (123 atoms): 17 to 49 s each on one H100.", "single points in r²SCAN, with the search for lower states, in our DFT code (122 atoms): 45 s on 8 vCPUs (AMD EPYC 9755).", "the free atom in r²SCAN, in our DFT code (1 atoms): 185 s on 8 vCPUs (AMD EPYC).", "the free atom in r²SCAN+rVV10, in our DFT code (1 atoms): 380 s on 8 vCPUs (AMD EPYC).", "the free atom in PBEsol, in our DFT code (1 atoms): 100 s on 8 vCPUs (AMD EPYC).", "the free atom in HSE06, in our DFT code (1 atoms): 107 s on 8 vCPUs (AMD EPYC).", "the free atom in DD-PBE0, in our DFT code (1 atoms): 94 s on 8 vCPUs (AMD EPYC).", "the guest's own crystal, relaxed in r²SCAN, in our DFT code (4 atoms): 27 s on 8 vCPUs (AMD EPYC).", "the guest's own crystal, relaxed in r²SCAN+rVV10, in our DFT code (4 atoms): 42 s on 8 vCPUs (AMD EPYC).", "the guest's own crystal, relaxed in PBEsol, in our DFT code (4 atoms): 17 s on 8 vCPUs (AMD EPYC)."]}